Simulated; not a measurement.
{"formula": "Mn3Fe13", "space_group": "Amm2", "property": "magnetic ground state among collinear orders", "method": {"name": "r²SCAN", "program": "dft", "known_error": "On metals of V to Ni other than oxides and halides in our tests, it told rightly whether a magnet has a net moment or is an antiferromagnet in 82 of 96, made strong magnets' net moments 14% too large on average, and gave moments to 13 of 22 that have no magnetic order. Its competing phases and elements may have used any of our builds. Put on one zero, their energies agreed within 0.13 meV per atom in nine of ten, but about one magnetic run in fifty ended in another state."}, "notes": ["The moments are spins alone, and a site's is that within a sphere whose radius is about 0.4 of its atom's shortest bond.", "A label such as Mn1 counts that element's sites, in the structure's order.", "Moments that are too large can reverse the polarisation's sign, as they do in iron.", "r²SCAN puts the magnetic metals Cr, Fe and Co too low in energy beside many of their compounds, so one that has been made can seem unstable, most of all where that element is among its competing phases.", "In our tests r²SCAN made most magnetic metals' net moments too large, a few by over half. A weak moment can be several times too large, and even a large one may not be real."], "caution": "Some of these results are doubtful; see the notes after them.", "values": {"magnetic_order": "ferrimagnetic", "kind_of_order_is_decided_in_this_method": true, "net_moment_μB_per_formula_unit": 36.69, "magnetisation_T": 2.21, "site_moments_μB": {"Mn1": -3.53, "Mn2": 3.25, "Fe1": 2.65, "Fe2": 2.87, "Fe3": 2.76, "Fe4": 2.69, "Fe5": 2.64, "Fe6": 2.8, "Fe7": 2.78}, "spin_polarisation_at_fermi_level_percent": -47, "list_of_orders": [{"order": "the ground state's order (spins opposed in none of the Fe3–Fe4 pairs at 2.42 Å, none of the Fe1–Fe4 pairs at 2.48 Å, none of the Fe3–Mn2 pairs at 2.51 Å and all of the Fe4–Mn1 pairs at 2.52 Å)", "energy_meV_per_magnetic_atom": -4.7}, {"order": "parallel spins", "energy_meV_per_magnetic_atom": 0}, {"order": "spins opposed in none of the Fe3–Fe4 pairs at 2.42 Å, none of the Fe1–Fe4 pairs at 2.48 Å, all of the Fe3–Mn2 pairs at 2.51 Å and none of the Fe4–Mn1 pairs at 2.52 Å", "energy_meV_per_magnetic_atom": 11.7}, {"order": "Fe opposed to Mn (spins opposed in none of the Fe3–Fe4 pairs at 2.42 Å, none of the Fe1–Fe4 pairs at 2.48 Å, all of the Fe3–Mn2 pairs at 2.51 Å and all of the Fe4–Mn1 pairs at 2.52 Å)", "energy_meV_per_magnetic_atom": 35}, {"order": "spins opposed in all of the Fe3–Fe4 pairs at 2.42 Å, none of the Fe1–Fe4 pairs at 2.48 Å, all of the Fe3–Mn2 pairs at 2.51 Å and all of the Fe4–Mn1 pairs at 2.52 Å", "energy_meV_per_magnetic_atom": 77}]}, "structure": {"cell": {"a": 8.085, "b": 8.264, "c": 5.785}, "sites": [["Mn", "2a", 0, 0, 0], ["Mn", "4c", 0.2495, 0, 0.2528], ["Fe", "2a", 0, 0, 0.5118], ["Fe", "2b", 0.5, 0, -0.0139], ["Fe", "2b", 0.5, 0, 0.5055], ["Fe", "4c", 0.2533, 0, 0.7406], ["Fe", "4d", 0, 0.2479, 0.2558], ["Fe", "4e", 0.5, 0.2554, 0.7471], ["Fe", "8f", 0.2494, 0.2489, -0.0017]], "relaxed_in": "r²SCAN", "starting_structure": "a calculated one from the Alexandria database"}, "ground_state": {"method": "r²SCAN", "program": "dft", "energy_above_hull_meV_per_atom": 76}, "notes_on_the_results": {"notes": ["By their coarse meshes of k-points, the list's energies can be several meV off.", "The polarisation is averaged over about 0.1 eV, and is negative since it favours the minority spin.", "The crystal's relaxation moved far from the starting structure.", "Spins are parallel out to 2.46 Å, and opposed in all of the Mn1–Mn2 pairs at 2.49 Å and in none of the Fe3–Mn2 pairs at 2.50 Å.", "This is the lowest state found from 74 collinear starts. The list's distances and energies, per Mn or Fe atom, are from rougher runs with fewer k-points, on the structure relaxed from parallel spins. With the two compared states relaxed and with the full k-points, this state lies 9.3 meV per Mn or Fe atom below parallel spins. The list leaves out further states, from +63 up."]}}